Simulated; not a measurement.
{"formula": "SrMnGe2O6", "space_group": "C2/c", "property": "altermagnetism and spin splitting", "method": {"name": "r²SCAN+U (U = 1.7 eV on Mn)", "program": "dft", "known_error": "Its classing of a given order agreed with a second analysis for all 137 antiferromagnets in our tests, so it is as sure as the calculated order and structure."}, "notes": ["The remaining notes are on the crystal's structure and ground state.", "In our tests on oxides of divalent Mn or Ni, the gap in r²SCAN with a U was mostly too narrow, by up to 1.8 eV.", "r²SCAN+U can choose the wrong magnetic order, or give one to a crystal that really has none."], "values": {"is_altermagnet": false, "largest_spin_moment_within_a_sphere_μB": 4.25}, "structure": {"cell": {"a": 10.395, "b": 9.42, "c": 5.529, "beta": 104.74}, "sites": [["Sr", "4e", 0, 0.1914, 0.25], ["Mn", "4e", 0, 0.5936, 0.25], ["Ge", "8f", 0.2178, 0.0953, 0.7812], ["O", "8f", 0.1108, 0.413, 0.1392], ["O", "8f", 0.142, 0.2544, 0.6823], ["O", "8f", 0.1465, 0.0219, 0.0181]], "relaxed_in": "r²SCAN+U (U = 1.7 eV on Mn)", "starting_structure": "a calculated one from the Materials Project"}, "ground_state": {"method": "r²SCAN+U", "program": "dft", "energy_above_hull_meV_per_atom": 0, "magnetic_order": "antiferromagnetic"}, "notes_on_the_results": {"notes": ["In the calculated order, spins are parallel out to 5.53 Å, and opposed in all of the Mn–Mn pairs at 6.00 Å and in all at 7.01 Å. The real crystal's pattern can be another.", "It isn't an altermagnet, since a translation takes one spin's atoms to the other's, which makes the two spins' bands the same at every k-point. None of the orders that were searched is one."]}}